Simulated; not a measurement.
{"material": "amorphous SiO₂/largely crystalline HfO₂ with an oxide layer of 50% Mg and 50% W", "family": "dipole layers between amorphous silica and largely crystalline hafnia", "design": {"dopant": "Mg", "codopant": "W", "share": 50}, "added_cations_1e14_per_cm2": {"Mg": 3.63, "W": 3.63}, "method": "Learned potentials made this structure. NEP89 quenched the two films, and PET-MAD relaxed them, and then, with every mass set to 25 u, melted the middle of the stack at 5000 K, held it at 3200 K for 4.5 ps, cooled it to 1400 K in 9 ps and then to 100 K, and relaxed it. r²SCAN at 500 eV (PAW, Γ point, dipole correction) then relaxed it for up to 12 steps, towards 0.12 eV/Å. Atoms tagged 0 stayed where the potentials put them, and those tagged 2 moved as one body. The undoped stacks' and crystalline oxides' values were calculated beforehand in the DFT code, with the same PAW files. A threshold shift is the vacuum step of a blank, which is the same stack with a layer of HfO₂, less this stack's.", "check_against_measurements": "This method missed its check: for six elements, differences between mean shifts were 0.32 V off, where 0.25 was allowed and predicting no change gives 0.44. That supports a large change's direction, and not its size. The other quantities are unchecked. No measured shift was compared for W.", "limits": "There is no silicon channel, gate metal or fixed charge, and the layer was put at the interface by hand. The potentials have no explicit long-range electrostatics. PET-MAD's energies favour large dipoles more than r²SCAN's do, so it probably exaggerates differences between layers. The slab's free faces can set its gap. The melt's height is fixed by an assumed volume for each oxide, which the added thickness mostly repeats.", "note": "This is one small glass. Its step scatters from glass to glass by 0.6 to 1.2 V, depending on the layer, so only the mean of many is a prediction. A state's shares are as the DFT code divides it among the atoms, and another division would give other shares.", "zero_of_the_shifts": "The blank only adds HfO₂ to HfO₂, which should shift nothing, yet its vacuum step lies 0.26 ± 0.05 V from that of the stack with no layer, for an unknown cause. So the zero of these shifts is unsure by about that much, and those from the blank were mostly more negative than the measured ones. This layer's mean shift is negative from the blank and positive from the stack with no layer, so the calculation doesn't show which way it moves a threshold.", "threshold_shift_of_all_cells_V": {"mean": -0.218, "standard_error": 0.084, "cells": 128, "mean_from_the_stack_with_no_layer": 0.047}, "r2SCAN": {"vacuum_step_hafnia_less_silica_eV": -0.655, "slab_gap_eV": 2.182, "highest_filled_state_shares": {"O": 0.95, "Si": 0.0, "Hf": 0.05, "Mg": 0.0, "W": 0.0}, "lowest_empty_state_shares": {"O": 0.4, "Si": 0.02, "Hf": 0.0, "Mg": 0.0, "W": 0.58}, "threshold_shift_V": -1.025, "largest_force_left_eV_per_angstrom": 0.079, "dopants": {"Mg": {"effective_coordination_number": 4.37, "oxygen_bond_angstrom": 2.043, "share_of_its_oxygens_on_Si": 0.39, "share_of_its_oxygens_on_Hf": 0.44}, "W": {"effective_coordination_number": 4.16, "oxygen_bond_angstrom": 1.8, "share_of_its_oxygens_on_Si": 0.47, "share_of_its_oxygens_on_Hf": 0.12}}, "Si_O_Si_bridges": 41, "oxygens_on_one_Si": 14, "O_O_bonds": 0}, "structure_from_the_learned_potentials": {"cell_angstrom": [10.5, 10.5, 30.0], "elements": "O O Si O O Si O Si Si O O O Si O O O O O O O O O O Si O O O O O Si Si O Si Si O O O O Si O O O O Si Si O Si Si Si O O Si Si O Si O O O Si O O O Si O Si O O Si O O O Si O O Hf O O O Hf O Hf O O O O O O Hf O O Hf O O O O O Hf O Hf O Hf O Hf O Hf Hf O Hf Hf Hf O Hf O O Hf O O Hf O Hf O Hf O O O O O O O O Hf Hf O Hf O O O O Hf O Hf O O O Mg O O W O O O Mg O O O O W O W O O O O O Mg O W Mg", "tags": "101110010000011110111100011001100101111000100010100000101101001000011010121221211211122112111121122211222212222121212122112212211112111222211212111111111111111111111111", "positions_angstrom": [[7.236, 5.479, 10.203], [4.267, 9.809, 9.054], [9.381, 9.79, 16.355], [5.046, 1.52, 12.658], [7.562, 2.346, 14.704], [1.011, 0.326, 7.007], [6.202, 9.382, 7.134], [5.958, 0.321, 12.121], [4.406, 6.244, 7.476], [1.91, 1.123, 5.905], [3.037, 5.492, 7.866], [6.726, 3.792, 5.446], [10.164, 8.204, 6.894], [1.232, 6.762, 10.261], [7.384, 0.323, 13.052], [3.708, 7.11, 11.586], [7.811, 2.704, 11.965], [7.624, 4.59, 7.864], [2.267, 9.488, 10.703], [5.141, 9.433, 12.221], [1.685, 0.235, 12.985], [10.185, 9.732, 11.568], [8.337, 10.475, 8.124], [10.288, 6.881, 9.436], [7.386, 8.302, 9.173], [1.812, 3.864, 9.576], [6.502, 7.394, 11.592], [5.408, 3.419, 7.728], [9.9, 5.67, 8.43], [2.058, 6.929, 11.657], [5.057, 7.784, 12.27], [10.489, 1.35, 7.712], [3.357, 1.663, 6.432], [2.335, 2.828, 10.687], [8.288, 2.269, 6.792], [1.172, 2.625, 11.802], [3.638, 3.478, 11.383], [2.842, 1.397, 10.126], [7.51, 7.067, 10.273], [9.252, 4.658, 5.942], [2.946, 2.609, 7.713], [0.332, 9.541, 6.281], [9.92, 0.621, 17.205], [2.288, 4.052, 8.041], [7.985, 3.82, 6.474], [8.599, 2.178, 9.428], [7.331, 2.178, 10.425], [4.647, 9.438, 7.513], [2.831, 10.41, 9.523], [0.233, 6.815, 6.259], [1.908, 10.267, 8.231], [6.268, 4.406, 8.717], [8.918, 1.454, 8.031], [4.84, 5.424, 6.11], [1.2, 9.546, 11.91], [10.433, 8.205, 8.508], [1.505, 5.637, 12.545], [6.275, 3.299, 9.998], [7.622, 9.087, 7.788], [9.134, 7.107, 10.568], [4.16, 0.255, 6.66], [5.475, 5.844, 8.684], [8.187, 1.809, 13.3], [4.175, 7.852, 7.266], [10.364, 5.351, 6.897], [8.543, 8.26, 6.735], [1.026, 4.237, 7.04], [4.382, 3.031, 12.755], [5.018, 7.294, 13.85], [4.233, 2.712, 5.516], [6.599, 0.738, 10.671], [5.255, 3.833, 6.131], [7.448, 2.231, 17.72], [6.679, 0.774, 24.494], [6.47, 2.576, 20.325], [6.682, 4.274, 24.504], [1.428, 0.772, 24.494], [7.879, 1.066, 20.198], [2.724, 9.515, 24.125], [5.442, 0.804, 20.868], [6.73, 5.824, 20.356], [9.45, 2.522, 22.735], [3.09, 9.387, 18.788], [10.497, 2.468, 19.116], [5.54, 4.281, 20.99], [9.121, 7.774, 24.546], [6.728, 6.021, 22.542], [3.854, 4.397, 18.4], [2.71, 4.174, 20.02], [6.724, 9.524, 22.537], [1.783, 6.014, 20.353], [0.301, 0.64, 20.954], [0.391, 7.702, 20.853], [8.502, 9.22, 19.695], [6.728, 2.53, 22.54], [2.98, 6.296, 18.53], [9.657, 4.467, 19.139], [1.476, 6.018, 22.542], [2.726, 2.518, 24.128], [6.68, 7.775, 24.495], [6.752, 9.731, 20.42], [7.842, 3.986, 19.902], [7.976, 9.521, 24.12], [4.196, 9.517, 22.735], [0.062, 0.772, 23.02], [7.977, 2.52, 24.124], [5.841, 7.771, 20.715], [7.976, 6.021, 24.127], [2.725, 6.016, 24.13], [0.061, 7.771, 23.021], [3.87, 7.768, 24.552], [4.354, 7.795, 19.047], [3.874, 4.266, 24.554], [5.559, 9.649, 18.853], [5.31, 7.768, 23.024], [8.462, 6.328, 19.432], [4.199, 6.018, 22.741], [4.018, 0.707, 19.044], [1.428, 7.768, 24.497], [0.065, 4.271, 23.025], [2.855, 0.725, 20.627], [1.827, 9.459, 20.466], [9.121, 0.768, 24.545], [9.448, 9.522, 22.729], [10.234, 4.119, 17.216], [3.869, 0.763, 24.548], [1.479, 2.528, 22.541], [9.412, 8.401, 17.158], [0.232, 4.534, 20.833], [9.732, 1.428, 13.35], [0.983, 2.475, 17.23], [5.315, 4.27, 23.028], [2.461, 1.645, 18.209], [9.656, 0.572, 19.35], [5.464, 4.123, 13.103], [4.201, 2.521, 22.741], [1.474, 9.519, 22.538], [9.124, 4.269, 24.548], [5.31, 0.768, 23.022], [0.479, 9.517, 19.0], [9.793, 7.826, 19.018], [1.432, 4.271, 24.502], [5.425, 5.877, 18.876], [9.449, 6.021, 22.738], [1.181, 5.621, 16.827], [8.877, 5.285, 12.915], [2.365, 4.012, 17.077], [1.304, 1.907, 13.604], [9.821, 9.585, 14.867], [5.268, 1.22, 16.362], [10.499, 6.161, 15.096], [9.215, 9.859, 13.156], [2.592, 6.577, 15.54], [4.706, 7.845, 16.828], [4.979, 2.646, 18.919], [3.016, 2.642, 13.701], [0.007, 5.278, 13.608], [3.025, 7.685, 20.67], [4.331, 6.702, 15.546], [1.51, 8.116, 12.623], [1.203, 1.602, 15.357], [4.844, 5.171, 16.221], [0.467, 6.123, 18.693], [0.346, 3.626, 14.132], [7.01, 4.697, 12.028], [7.702, 10.255, 16.26], [6.975, 1.418, 16.271], [1.654, 2.415, 20.535]]}, "structure_after_r2SCAN": {"cell_angstrom": [10.5, 10.5, 30.0], "elements": "O O Si O O Si O Si Si O O O Si O O O O O O O O O O Si O O O O O Si Si O Si Si O O O O Si O O O O Si Si O Si Si Si O O Si Si O Si O O O Si O O O Si O Si O O Si O O O Si O O Hf O O O Hf O Hf O O O O O O Hf O O Hf O O O O O Hf O Hf O Hf O Hf O Hf Hf O Hf Hf Hf O Hf O O Hf O O Hf O Hf O Hf O O O O O O O O Hf Hf O Hf O O O O Hf O Hf O O O Mg O O W O O O Mg O O O O W O W O O O O O Mg O W Mg", "tags": "101110010000011110111100011001100101111000100010100000101101001000011010121221211211122112111121122211222212222121212122112212211112111222211212111111111111111111111111", "positions_angstrom": [[7.243, 5.472, 10.2], [4.267, 9.809, 9.054], [9.416, 9.835, 16.275], [5.074, 1.543, 12.633], [7.629, 2.461, 14.622], [1.011, 0.326, 7.007], [6.202, 9.382, 7.134], [5.988, 0.345, 12.11], [4.406, 6.244, 7.476], [1.91, 1.123, 5.905], [3.037, 5.492, 7.866], [6.726, 3.792, 5.446], [10.164, 8.204, 6.894], [1.24, 6.771, 10.238], [7.421, 0.372, 13.024], [3.723, 7.146, 11.559], [7.837, 2.734, 11.922], [7.624, 4.59, 7.864], [2.276, 9.487, 10.693], [5.181, 9.453, 12.206], [1.725, 0.234, 12.961], [10.201, 9.742, 11.547], [8.337, 10.475, 8.124], [10.288, 6.881, 9.436], [7.386, 8.302, 9.173], [1.814, 3.866, 9.571], [6.517, 7.408, 11.564], [5.408, 3.419, 7.728], [9.9, 5.67, 8.43], [2.077, 6.936, 11.631], [5.08, 7.805, 12.244], [10.489, 1.35, 7.712], [3.357, 1.663, 6.432], [2.359, 2.838, 10.68], [8.288, 2.269, 6.792], [1.195, 2.643, 11.787], [3.675, 3.488, 11.346], [2.851, 1.405, 10.111], [7.517, 7.063, 10.265], [9.252, 4.658, 5.942], [2.946, 2.609, 7.713], [0.332, 9.541, 6.281], [9.963, 0.651, 17.125], [2.288, 4.052, 8.041], [7.985, 3.82, 6.474], [8.599, 2.178, 9.428], [7.327, 2.194, 10.413], [4.647, 9.438, 7.513], [2.833, 10.416, 9.523], [0.233, 6.815, 6.259], [1.908, 10.267, 8.231], [6.268, 4.406, 8.717], [8.918, 1.454, 8.031], [4.84, 5.424, 6.11], [1.211, 9.55, 11.902], [10.433, 8.205, 8.508], [1.541, 5.632, 12.506], [6.262, 3.295, 9.975], [7.622, 9.087, 7.788], [9.138, 7.103, 10.564], [4.16, 0.255, 6.66], [5.475, 5.844, 8.684], [8.236, 1.853, 13.252], [4.175, 7.852, 7.266], [10.364, 5.351, 6.897], [8.543, 8.26, 6.735], [1.026, 4.237, 7.04], [4.406, 3.05, 12.729], [5.089, 7.297, 13.801], [4.233, 2.712, 5.516], [6.608, 0.749, 10.65], [5.255, 3.833, 6.131], [7.542, 2.32, 17.61], [6.787, 0.804, 24.394], [6.568, 2.607, 20.24], [6.79, 4.303, 24.404], [1.536, 0.802, 24.395], [7.96, 1.089, 20.037], [2.831, 9.544, 24.026], [5.543, 0.83, 20.768], [6.834, 5.848, 20.265], [9.557, 2.552, 22.635], [3.2, 9.406, 18.707], [10.619, 2.493, 19.021], [5.634, 4.313, 20.883], [9.228, 7.804, 24.447], [6.835, 6.05, 22.442], [3.973, 4.422, 18.338], [2.807, 4.197, 19.938], [6.832, 9.554, 22.437], [1.88, 6.048, 20.265], [0.405, 0.663, 20.85], [0.494, 7.737, 20.751], [8.642, 9.238, 19.707], [6.836, 2.56, 22.44], [3.077, 6.319, 18.45], [9.749, 4.501, 19.047], [1.584, 6.048, 22.442], [2.834, 2.548, 24.028], [6.788, 7.805, 24.396], [6.857, 9.761, 20.324], [7.945, 4.013, 19.826], [8.083, 9.55, 24.021], [4.304, 9.546, 22.635], [0.17, 0.802, 22.921], [8.084, 2.55, 24.025], [5.945, 7.796, 20.614], [8.084, 6.051, 24.028], [2.832, 6.046, 24.03], [0.169, 7.801, 22.922], [3.977, 7.798, 24.453], [4.457, 7.819, 18.971], [3.982, 4.296, 24.454], [5.681, 9.67, 18.746], [5.418, 7.798, 22.925], [8.557, 6.344, 19.329], [4.306, 6.048, 22.642], [4.127, 0.725, 18.947], [1.536, 7.798, 24.398], [0.173, 4.301, 22.925], [2.956, 0.762, 20.516], [1.922, 9.486, 20.363], [9.228, 0.798, 24.446], [9.555, 9.552, 22.629], [10.348, 4.162, 17.122], [3.976, 0.793, 24.448], [1.586, 2.558, 22.441], [9.376, 8.463, 17.105], [0.323, 4.57, 20.732], [9.777, 1.457, 13.309], [1.099, 2.518, 17.163], [5.423, 4.3, 22.929], [2.581, 1.633, 18.071], [9.758, 0.589, 19.259], [5.484, 4.145, 13.083], [4.309, 2.55, 22.641], [1.582, 9.549, 22.439], [9.232, 4.299, 24.448], [5.418, 0.798, 22.923], [0.586, 9.536, 18.876], [9.872, 7.854, 18.929], [1.539, 4.3, 24.403], [5.531, 5.904, 18.783], [9.556, 6.051, 22.638], [1.313, 5.648, 16.787], [8.923, 5.261, 12.898], [2.481, 4.035, 17.019], [1.342, 1.907, 13.58], [9.922, 9.595, 14.809], [5.334, 1.295, 16.282], [10.558, 6.2, 15.038], [9.227, 9.882, 13.136], [2.675, 6.545, 15.464], [4.774, 7.854, 16.756], [5.081, 2.668, 18.829], [3.052, 2.654, 13.672], [0.058, 5.274, 13.586], [3.13, 7.712, 20.584], [4.414, 6.688, 15.492], [1.51, 8.111, 12.599], [1.28, 1.566, 15.317], [4.954, 5.166, 16.155], [0.564, 6.166, 18.604], [0.429, 3.636, 14.154], [7.061, 4.724, 12.063], [7.76, 10.345, 16.109], [7.036, 1.51, 16.174], [1.76, 2.437, 20.454]]}, "run_times": ["melt and quench of 2 cells with the learned potential PET-MAD, 64 runs (168 atoms): 2,163 to 6,279 s each on 4 vCPUs (AMD EPYC, Intel Xeon).", "r²SCAN relaxation, 128 runs (168 atoms): 108 to 1,215 s each on 16 vCPUs (AMD EPYC, Intel Xeon).", "HSE06 single point, 4 runs (168 atoms): 489 to 774 s each on 16 vCPUs (AMD EPYC)."]}